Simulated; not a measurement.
{"molecule": "BH(OMe)2", "what": "How dimethoxyborane ionises, takes up an electron and breaks into ions, in the gas", "formula": "C2H7BO2", "ligands": {"OMe": "methoxo"}, "about": "Each species is calculated as one molecule in vacuum, in its lowest form found. Molecules are chosen to fill series, and some have never been made.", "series": ["The ions of MH(OMe)2, in the gas", "The ions of B(OMe)2X, in the gas", "The ions of BHX2, in the gas", "The ions of BH₃₋ₙ(OMe)ₙ, in the gas", "The ions of BH(OMe)ₙ, in the gas", "Ions by the loss of H from MH(OMe)2, in the gas", "Ions by the loss of X from B(OMe)2X, in the gas", "Ions by the loss of H from BHX2, in the gas", "Ions by the loss of H from BH₃₋ₙ(OMe)ₙ, in the gas", "Ions by the loss of H from BH(OMe)ₙ, in the gas", "Ions by the loss of OMe from MH(OMe)2, in the gas", "Ions by the loss of OMe from B(OMe)2X, in the gas", "Ions by the loss of X from BHX2, in the gas", "Ions by the loss of OMe from BH₃₋ₙ(OMe)ₙ, in the gas"], "method": {"program": "PySCF 2.15.1, with density fitting. Our own code converges most of its orbitals, by direct minimisation, moves the atoms, and does some of its sums in a faster order.", "structures": "Relaxed in ωB97X-D3(BJ) and def2-TZVP (def2-SVP on C and H past 12 atoms), with core potentials beyond Kr, and with diffuse s and p functions for an anion. Differences of its forces gave the harmonic vibrations. Hirshfeld's charges and spins rest on spherical, spin-restricted Hartree–Fock atoms in their ground configurations, with fractional fillings.", "search": "A neutral's shapes, conformers and spins were searched with the learned potential OrbMol-v2, and then with DFT. Each ion was relaxed in its likely spins, first in def2-SVP, from the neutral's structure, from forms that the potential proposed and, with up to 8 atoms, from stretched and bent ones. It's the lowest form that any start reached, even if its bonds changed. Other isomers weren't searched for, and may lie lower.", "energies": "Differences of single points on those structures, with all electrons and scalar relativity (X2C), in x2c-TZVPPall with diffuse s, p and d functions (on H, x2c-TZVPall with a diffuse s). Each electronic state is the lowest found in ωB97X-D3(BJ), and the other methods start from it. Open shells are unrestricted, and so is a singlet where that was found to lower it. The main method is ωB97M-V, whose VV10 term is added after convergence, and B2GP-PLYP is a double hybrid. Each species has the spin that is lowest in ωB97M-V, unless all three other functionals put another lower. PBE0, and r²SCAN more so, tend to spread a hole or an extra electron too widely, which makes such ions too stable. An anion counts only if it holds its electron, in ωB97M-V and at its own structure, since the energy of one that doesn't depends on the basis.", "CCSD(T)": "On BHandHLYP's determinant of the same state, in x2c-QZVPPall with diffuse s to f functions (on H, x2c-TZVPPall with diffuse s and p). The empty orbitals are cut to the natural ones with fillings over about 10⁻⁴, and MP2 adds the rest. The valence is correlated, with the outer core of groups 1 to 12 and the filled d shell of groups 13 and 14. It isn't extrapolated to a complete basis.", "shared_terms": "Every method's value includes the same spin–orbit shift, from two-component X2C with Boettger's screening, in a split-valence basis, with 30% exact and 70% non-collinear Slater exchange, whose spin part is scaled where a transition metal's spin would otherwise change. In tests that scaling itself lowered a state by up to 0.14 eV (2% of an ionisation energy), and which states had it isn't recorded. The shift can also miss much of a degenerate level's lowering, which matters most in small radicals of heavy metals. Adiabatic values and thresholds are for 0 K, with the same unscaled zero-point energies. Vertical ones have none. An affinity is positive where the anion lies below the neutral.", "neutrals_whose_search_was_refined_in_PBE0-D3(BJ)_in_dft": ["BH(OMe)2", "B(OMe)2", "BH(OMe)", "OCH3"]}, "checks_against_measurements": ["On 58 measured vertical ionisation energies of main-group molecules (all closed-shell, and mostly halides, hydrides and organics), ωB97M-V is off by a mean of 0.14 eV (1.3%), which passes the limit of 3% that was set beforehand, as do its trends. It had no case like this one, so this counts as unchecked.", "On 34 measured adiabatic ionisation energies of main-group molecules (mostly small hydrides, halides and alkyls, and none of Ga, In, Sn or Zn), ωB97M-V is off by a mean of 0.16 eV (1.6%), which passes the limit of 3% that was set beforehand, as do its trends. It had no case like this one, so this counts as unchecked.", "On 16 measured thresholds of dissociative ionisation (of halomethanes, three hydrides and three carbonyls), ωB97M-V is off by a mean of 0.25 eV (2.1%), which passes the limit of 3% that was set beforehand, as do its trends. It had no case like this one, so this counts as unchecked.", "Vertical affinities and the other thresholds have no check of their own."], "check_of_the_search": "120 of these molecules, of up to 25 atoms, were drawn at random and calculated again from other starts, with twice the search. Of 63 main-group ones, 59 kept their ionisation energies and adiabatic affinity within 0.05 eV (about 0.5% of an ionisation energy), and in 1 a value changed by over 0.2 eV or only one search found the ion. Of 57 with a transition metal, 54 kept their ionisation energies and adiabatic affinity within 0.05 eV (about 0.5% of an ionisation energy), and in none a value changed by over 0.2 eV or only one search found the ion.", "check_in_a_second_code": "Psi4 1.11 repeated ωB97M-V's single points for 56 small molecules drawn at random, from its own first guess and with no search for the electronic state. Of 99 adiabatic ionisation energies and affinities, 88 agree within 0.02 eV (about 0.2% of an ionisation energy, or 1% of an affinity), and 9 differ by over 0.1 eV. In 8 of those Psi4's total energies are the higher, as they would be if it stopped in a higher state. The median difference is 0.3 meV. ", "ionisation": {"vertical_ionisation_energy": {"eV": {"ωB97M-V": 10.69, "PBE0-D3(BJ)": 10.39, "r²SCAN-D4": 10.14, "B2GP-PLYP-D3(BJ)": 10.78, "CCSD(T)": 10.89}, "agreement": "They agree on its sign, and span 0.75 eV (7% of ωB97M-V's).", "of_which_eV": {"spin–orbit": 0.0}}, "adiabatic_ionisation_energy": {"eV": {"ωB97M-V": 10.23, "PBE0-D3(BJ)": 10.07, "r²SCAN-D4": 9.91, "B2GP-PLYP-D3(BJ)": 10.32, "CCSD(T)": 10.41}, "agreement": "They agree on its sign, and span 0.50 eV (5% of ωB97M-V's).", "of_which_eV": {"zero-point": -0.12, "spin–orbit": 0.0}}, "the_ion's_relaxation_from_the_neutral's_structure_in_ωB97M-V_eV": -0.35, "the_orbital_that_is_emptied_in_ωB97M-V": {"percent_on": {"O 2p": 77, "H 1s": 14, "C 2p": 7}, "rms_radius_Å": 1.8, "without_that_electron_it_is_a": "doublet"}}, "attachment": {"notes": ["At the neutral's structure, BH(OMe)2⁻ isn't bound in these calculations, so no vertical affinity is given.", "No form of BH(OMe)2⁻ was found that holds its electron and lies less than 1 eV above BH(OMe)2, in ωB97X-D3(BJ) and without zero-point energy."]}, "breaking": {"a_threshold_is": "The least energy that an electron has to bring, for two parts at rest in their lowest forms. An ion can appear later than that, since no barrier or rate of breaking is calculated, and attachment happens only at the molecule's resonances, which aren't calculated either. A negative threshold means that the step gives out energy. To break a bond into neutrals or an ion pair, an electron usually has to excite the molecule first, which can take several eV more than the energy given. Only the breaks that are listed were calculated, and another, such as one within a ligand or the loss of H2 or HX, may need less.", "breaks": [{"parts": [{"species": "B(OMe)2", "name": "dimethoxoboron", "spins": {"B(OMe)2": "doublet", "B(OMe)2⁺": "singlet", "B(OMe)2⁻": "singlet"}, "in_ωB97M-V_eV": {"adiabatic ionisation energy": 5.88, "adiabatic electron affinity": 0.54}}, {"species": "H", "name": "hydrogen atom", "spins": {"H": "doublet", "H⁺": "singlet", "H⁻": "singlet"}, "in_ωB97M-V_eV": {"adiabatic ionisation energy": 13.45, "adiabatic electron affinity": 0.76}}], "thresholds": [{"bond dissociation energy at 0 K": "BH(OMe)2 → B(OMe)2 + H", "eV": {"ωB97M-V": 4.61, "PBE0-D3(BJ)": 4.36, "r²SCAN-D4": 4.33, "B2GP-PLYP-D3(BJ)": 4.48, "CCSD(T)": 4.57}, "agreement": "They agree on its sign, and span 0.28 eV (6% of ωB97M-V's).", "of_which_eV": {"zero-point": -0.3, "spin–orbit": 0.0}}, {"dissociative ionisation": "e⁻ + BH(OMe)2 → B(OMe)2⁺ + H + 2 e⁻", "eV": {"ωB97M-V": 10.49, "PBE0-D3(BJ)": 10.47, "r²SCAN-D4": 10.52, "B2GP-PLYP-D3(BJ)": 10.41, "CCSD(T)": 10.6}, "agreement": "They agree on its sign, and span 0.19 eV (2% of ωB97M-V's).", "of_which_eV": {"zero-point": -0.29, "spin–orbit": 0.0}, "dissociation_energy_of_BH(OMe)2⁺_into_these_in_ωB97M-V_eV": 0.26}, {"dissociative ionisation": "e⁻ + BH(OMe)2 → B(OMe)2 + H⁺ + 2 e⁻", "eV": {"ωB97M-V": 18.06, "PBE0-D3(BJ)": 17.99, "r²SCAN-D4": 17.94, "B2GP-PLYP-D3(BJ)": 18.06, "CCSD(T)": 18.17}, "agreement": "They agree on its sign, and span 0.23 eV (1% of ωB97M-V's).", "of_which_eV": {"zero-point": -0.3, "spin–orbit": 0.0}, "dissociation_energy_of_BH(OMe)2⁺_into_these_in_ωB97M-V_eV": 7.83}, {"dissociative attachment": "e⁻ + BH(OMe)2 → B(OMe)2⁻ + H", "eV": {"ωB97M-V": 4.07, "PBE0-D3(BJ)": 4.04, "r²SCAN-D4": 4.06, "B2GP-PLYP-D3(BJ)": 4.14, "CCSD(T)": 4.06}, "agreement": "They agree on its sign, and span 0.10 eV (2% of ωB97M-V's).", "of_which_eV": {"zero-point": -0.36, "spin–orbit": 0.0}}, {"dissociative attachment": "e⁻ + BH(OMe)2 → B(OMe)2 + H⁻", "eV": {"ωB97M-V": 3.85, "PBE0-D3(BJ)": 3.77, "r²SCAN-D4": 3.65, "B2GP-PLYP-D3(BJ)": 3.97, "CCSD(T)": 3.85}, "agreement": "They agree on its sign, and span 0.32 eV (8% of ωB97M-V's).", "of_which_eV": {"zero-point": -0.3, "spin–orbit": 0.0}}, {"ion pair": "e⁻ + BH(OMe)2 → B(OMe)2⁺ + H⁻ + e⁻", "eV": {"ωB97M-V": 9.73, "PBE0-D3(BJ)": 9.89, "r²SCAN-D4": 9.84, "B2GP-PLYP-D3(BJ)": 9.9, "CCSD(T)": 9.88}, "agreement": "They agree on its sign, and span 0.17 eV (2% of ωB97M-V's).", "of_which_eV": {"zero-point": -0.29, "spin–orbit": 0.0}}]}, {"parts": [{"species": "BH(OMe)", "name": "hydrido(methoxo)boron", "spins": {"BH(OMe)": "doublet", "BH(OMe)⁺": "singlet", "BH(OMe)⁻": "singlet"}, "in_ωB97M-V_eV": {"adiabatic ionisation energy": 6.22}}, {"species": "OCH3", "name": "methoxy radical", "spins": {"OCH3": "doublet", "OCH3⁺": "singlet", "OCH3⁻": "singlet"}, "in_ωB97M-V_eV": {"adiabatic ionisation energy, to OCH3⁺ (rearranged)": 7.17, "adiabatic electron affinity": 1.46}, "notes": ["OCH3⁺ has 1 stretched or broken C–H bond (1.89 Å) and 1 new O–H contact at a bonding distance (0.98 Å).", "In the search's def2-SVP, the lowest form with the neutral's bonds is a triplet 3.5 eV higher, which may not be a minimum."]}], "thresholds": [{"bond dissociation energy at 0 K": "BH(OMe)2 → BH(OMe) + OCH3", "eV": {"ωB97M-V": 5.83, "PBE0-D3(BJ)": 5.57, "r²SCAN-D4": 5.47, "B2GP-PLYP-D3(BJ)": 5.78, "CCSD(T)": 5.85}, "agreement": "They agree on its sign, and span 0.38 eV (7% of ωB97M-V's).", "of_which_eV": {"zero-point": -0.27, "spin–orbit": 0.0}}, {"dissociative ionisation": "e⁻ + BH(OMe)2 → BH(OMe)⁺ + OCH3 + 2 e⁻", "eV": {"ωB97M-V": 12.04, "PBE0-D3(BJ)": 12.05, "r²SCAN-D4": 12.01, "B2GP-PLYP-D3(BJ)": 12.05, "CCSD(T)": 12.18}, "agreement": "They agree on its sign, and span 0.17 eV (1% of ωB97M-V's).", "of_which_eV": {"zero-point": -0.23, "spin–orbit": 0.0}, "dissociation_energy_of_BH(OMe)2⁺_into_these_in_ωB97M-V_eV": 1.81}, {"dissociative ionisation": "e⁻ + BH(OMe)2 → BH(OMe) + OCH3⁺ (rearranged) + 2 e⁻", "eV": {"ωB97M-V": 13.0, "PBE0-D3(BJ)": 12.94, "r²SCAN-D4": 12.91, "B2GP-PLYP-D3(BJ)": 12.96, "CCSD(T)": 12.99}, "of_which_eV": {"spin–orbit": 0.0}, "dissociation_energy_of_BH(OMe)2⁺_into_these_in_ωB97M-V_eV": 2.77}, {"dissociative attachment": "e⁻ + BH(OMe)2 → BH(OMe)⁻ + OCH3", "eV": {"PBE0-D3(BJ)": 5.59}, "of_which_eV": {"zero-point": -0.32, "spin–orbit": 0.0}}, {"dissociative attachment": "e⁻ + BH(OMe)2 → BH(OMe) + OCH3⁻", "eV": {"ωB97M-V": 4.36, "PBE0-D3(BJ)": 4.2, "r²SCAN-D4": 4.09, "B2GP-PLYP-D3(BJ)": 4.28, "CCSD(T)": 4.31}, "agreement": "They agree on its sign, and span 0.27 eV (6% of ωB97M-V's).", "of_which_eV": {"zero-point": -0.3, "spin–orbit": 0.0}}, {"ion pair": "e⁻ + BH(OMe)2 → BH(OMe)⁺ + OCH3⁻ + e⁻", "eV": {"ωB97M-V": 10.58, "PBE0-D3(BJ)": 10.68, "r²SCAN-D4": 10.63, "B2GP-PLYP-D3(BJ)": 10.55, "CCSD(T)": 10.64}, "agreement": "They agree on its sign, and span 0.13 eV (1% of ωB97M-V's).", "of_which_eV": {"zero-point": -0.26, "spin–orbit": 0.0}}]}], "notes": ["In ωB97M-V the lowest dissociative ionisation here is e⁻ + BH(OMe)2 → B(OMe)2⁺ + H + 2 e⁻, at 10.49 eV. It's the lowest in the other methods too.", "In ωB97M-V the lowest dissociative attachment here is e⁻ + BH(OMe)2 → B(OMe)2 + H⁻, at 3.85 eV. It's the lowest in the other methods too."]}, "structures": [{"species": "BH(OMe)2", "spin": "singlet", "in_ωB97X-D3(BJ)": {"parts": [{"part": "B", "count": 1, "Hirshfeld_charge_e": 0.24}, {"part": "H", "count": 1, "distances_Å": {"B–H": 1.2}, "Hirshfeld_charge_e": -0.06}, {"part": "OMe", "count": 2, "distances_Å": {"B–O": 1.357}, "Hirshfeld_charge_e": -0.1}], "angles_degrees": {"H–B–O": [118, 122], "O–B–O": [120]}, "zero_point_energy_eV": 2.707, "atoms_Å": "B 0.000 0.000 0.000; H -0.446 -0.684 -0.879; C 0.597 0.250 2.321; O 0.078 -0.528 1.247; H 0.000 1.153 2.472; H 1.631 0.544 2.125; H 0.558 -0.367 3.219; C 0.350 1.852 -1.524; O 0.422 1.275 -0.230; H -0.272 2.749 -1.479; H 1.355 2.134 -1.845; H -0.077 1.154 -2.249"}}, {"species": "BH(OMe)2⁺", "spin": "doublet", "⟨S²⟩_in_ωB97M-V": 0.75, "starts_relaxed": {"by the learned potential": 26, "by DFT": 3}, "in_ωB97X-D3(BJ)": {"parts": [{"part": "B", "count": 1, "Hirshfeld_charge_e": 0.35, "Hirshfeld_spin": 0.02}, {"part": "H", "count": 1, "distances_Å": {"B–H": 1.187}, "Hirshfeld_charge_e": 0.01, "Hirshfeld_spin": 0.02}, {"part": "OMe", "count": 1, "distances_Å": {"B–O": 1.481}, "Hirshfeld_charge_e": 0.53, "Hirshfeld_spin": 0.9}, {"part": "OMe", "count": 1, "distances_Å": {"B–O": 1.306}, "Hirshfeld_charge_e": 0.11, "Hirshfeld_spin": 0.06}], "angles_degrees": {"H–B–O": [113, 133], "O–B–O": [113]}, "zero_point_energy_eV": 2.59, "atoms_Å": "B 0.000 0.000 0.000; H -1.050 -0.403 -0.381; C 0.810 0.151 2.379; O 0.429 -0.595 1.286; H 0.036 -0.048 3.158; H 0.908 1.216 2.170; H 1.699 -0.340 2.810; C 0.748 1.480 -1.791; O 0.866 0.848 -0.486; H 0.875 2.548 -1.632; H 1.553 1.091 -2.411; H -0.224 1.260 -2.231"}}], "run_times": ["ωB97X-D3(BJ) relaxations of a neutral species, with its vibrations, and its single points in four functionals and with spin–orbit coupling, and its ions at that structure, its Hartree–Fock orbitals and its dipole in small fields, in PySCF, 5 runs (1 to 12 atoms): 6 to 732 s each on 4 vCPUs (AMD EPYC).", "CCSD(T) in a quadruple-zeta basis, in PySCF, 9 runs (11 to 12 atoms): 66 to 580 s each on 8 vCPUs (AMD EPYC).", "search over the ions' shapes, conformers and spins, with the learned potential OrbMol-v2, 4 runs (5 to 12 atoms): 34 to 64 s each on 4 vCPUs (AMD EPYC).", "ωB97X-D3(BJ) relaxations of a cation, with its vibrations, and its single points in four functionals and with spin–orbit coupling, in PySCF, 5 runs (1 to 12 atoms): 4 to 696 s each on 4 vCPUs (AMD EPYC).", "ωB97X-D3(BJ) relaxations of an anion, in PySCF (12 atoms): 278 s on 4 vCPUs (AMD EPYC).", "ωB97X-D3(BJ) relaxations of an anion, with its vibrations, and its single points in four functionals and with spin–orbit coupling, in PySCF, 4 runs (1 to 11 atoms): 4 to 550 s each on 4 vCPUs (AMD EPYC).", "CCSD(T) in a quadruple-zeta basis, in PySCF, 9 runs (1 to 7 atoms): 4 to 86 s each on 4 vCPUs (AMD EPYC)."]}